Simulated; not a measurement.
{"formula": "SiS", "space_group": "Cmc2_1", "property": "relaxed structure and formation energy", "method": {"name": "r²SCAN+rVV10", "program": "dft", "known_error": "On layered crystals in our tests, it missed measured formation enthalpies by 0.08 eV per atom and volumes by 1.9% on average. Its competing phases and elements may have used one too. Put on one zero, their energies agreed within 0.13 meV per atom in nine of ten, but about one magnetic run in fifty ended in another state."}, "notes": ["The hull is built from a list of measured and predicted phases of these elements, in the same method. Most of those were relaxed by a learned potential and then loosely by DFT, which in a few left the potential's cell as it was.", "The formation energy is relative to diamond Si and orthorhombic S₈."], "caution": "Some of these results are doubtful; see the notes after them.", "values": {"formation_energy_eV_per_atom": -0.489, "energy_above_hull_meV_per_atom": 76, "cohesive_energy_eV_per_atom": 4.44, "band_gap_eV": 0.32, "gap_is_direct": false, "least_direct_gap_eV": 0.48, "density_g_per_cm3": 2.26, "volume_Å3_per_atom": 22.14, "magnetic_order": "none", "dimensions_of_bonding": 2, "is_polar": true, "nearest_neighbours_Å": {"Si–S": 2.15}, "neighbours": {"Si": "2 S at 2.15 Å and 2 Si at 2.36 Å", "S": "2 Si at 2.15 Å (101° apart)"}, "lowest_mixture_of_other_formulas": [{"formula": "SiS2", "space_group": "P2_1/c", "share_of_atoms": 0.75, "formation_energy_eV_per_atom": -0.753, "structure_is_from": "the Materials Project"}, {"formula": "Si", "share_of_atoms": 0.25}], "energy_above_that_mixture_meV_per_atom": 76}, "measured": ["Measured on SiS (phase not stated): density 1.85 g/cm³."], "structure": {"cell": {"a": 3.315, "b": 13.579, "c": 3.934}, "sites": [["Si", "4a", 0, 0.0483, 0], ["S", "4a", 0, 0.3506, 0.4758]], "relaxed_in": "r²SCAN+rVV10", "before_relaxation": {"source": "a calculated one from the Alexandria database", "space_group": "Cmc2_1", "cell": {"a": 3.327, "b": 15.415, "c": 3.994}, "sites": [["Si", "4a", 0, 0.0425, 0], ["S", "4a", 0, 0.3676, 0.4847]]}}, "notes_on_the_results": {"notes": ["DFT reaches this structure both by itself and after a learned potential has taken the relaxation's first steps. No distortion of lower symmetry was looked for, except any that an order of spins or orbitals brings, so the crystal may be unstable against one.", "With a gap as narrow as this crystal's, r²SCAN+rVV10 can put the wrong valley lowest, as it does in Ge.", "The strongest bonds, judged by their lengths, form layers, and the shortest contact between those is S–S at 3.75 Å.", "The SiS₂ in the mixture lies 7 meV per atom below a measured form, which is in space group Ibam (COD 1010272).", "Another structure of this formula, one from the Materials Project in space group Pmna, lies 48 meV per atom above the crystal.", "No moments survive from a start with parallel spins.", "The band gap is indirect, from the zone-boundary point k = (0, 1, 0) to Γ. The least direct gap lies at the zone-boundary point k = (0, 1, 0). Here k is in the reciprocal axes of the conventional cell.", "In r²SCAN+rVV10, a gap as narrow as this crystal's is often half the real one, or less."]}, "run_times": {"relaxation_and_ground_state": ["The learned potential PET-MAD, first guess at the structure, which DFT may not use (4 atoms): 10 s on 4 vCPUs (Intel Xeon).", "r²SCAN+rVV10 single point, 4 runs (4 atoms): from 4 s (189 k-points, light settings) to 13 s (144 k-points, spin-polarised) on 4 vCPUs, summing to 30 s.", "r²SCAN+rVV10 relaxation, 4 runs (4 atoms): from 9 s (144 k-points, 7 steps) to 12 s (450 k-points, 7 steps) on 4 vCPUs, summing to 41 s.", "r²SCAN+rVV10 single point with band energies, 2 runs (4 atoms, 280 k-points): 4 s (bands at 17 k-points) and 10 s (bands at 240 k-points) on 4 vCPUs.", "Together these used 6.3 vCPU-minutes."]}}